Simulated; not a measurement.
{"formula": "Ag8Zn2Sn", "space_group": "C2/m", "property": "plasma frequency and Fermi velocity", "method": {"name": "r²SCAN", "program": "The DFT code and BoltzTraP2 26.3.1", "known_error": "In our tests on 28 metals, its plasma frequencies missed the measured ones by 13% in the median and were mostly too high, most of all in the magnets Fe and FeSn, at 1.7 and 2.6 times the measured."}, "notes": ["BoltzTraP2 interpolated the bands from 776 irreducible k-points. The sums over the Fermi surface are at 300 K, without spin–orbit coupling. The plasma frequency is Drude's, unscreened. All electrons are taken to have one mean free path λ, which isn't calculated. Correlations that make electrons heavier are left out.", "The remaining notes are on the crystal's structure and ground state.", "r²SCAN puts grey tin, the reference for Sn, about 0.1 eV per atom too far below white tin, the metal (against the real difference in Mehl et al., arXiv:2010.07168). So a metal's formation energy can be about 0.1 eV too high for each Sn atom, as our fit to measured intermetallics also finds, with a wide scatter. That changes its energy above the hull only where elemental Sn is a competing phase."], "structure": {"cell": {"a": 7.509, "b": 12.026, "c": 4.787, "beta": 113.21}, "sites": [["Ag", "4g", 0, 0.2307, 0], ["Ag", "4i", 0.4024, 0, 0.1865], ["Ag", "8j", 0.2064, 0.1199, 0.6161], ["Zn", "4h", 0, 0.3106, 0.5], ["Sn", "2a", 0, 0, 0]], "relaxed_in": "r²SCAN", "starting_structure": "a calculated one from the Alexandria database"}, "values": {"plasma_frequency_eV": 6.14, "rms_fermi_velocity_1e5_m_per_s": 10.3, "resistivity_times_mean_free_path_1e-16_ohm_m2": 14.1, "lowest_plasma_frequency_eV": 6.0, "highest_plasma_frequency_eV": 6.26, "resistivity_times_mean_free_path_along_best_axis_1e-16_ohm_m2": 14.0, "resistivity_times_mean_free_path_along_worst_axis_1e-16_ohm_m2": 14.3}, "ground_state": {"method": "r²SCAN", "program": "dft", "energy_above_hull_meV_per_atom": 85, "magnetic_order": "none"}, "notes_on_the_results": {"notes": ["The plasma frequency is 6.26 eV along a, 6.15 along b and 6.00 normal to the ab plane, with a root mean square of 6.14. On their own k-mesh, these sums have 0.25 states per eV and atom at the Fermi level.", "The resistivity times λ is 14.0 × 10⁻¹⁶ Ω m² along b, 14.1 at 18° from the normal to the bc plane and 14.3 at 18° from c, with a harmonic mean of 14.1."]}, "run_times": {"this_property": ["r²SCAN single point with band energies, 5 runs (11 atoms, 264 k-points): from 14 s (bands at 109 k-points) to 46 s (bands at 776 k-points) on 16 vCPUs (Intel Xeon), summing to 2.7 min.", "BoltzTraP2, band interpolation and Boltzmann transport, 3 runs (11 atoms): from 8 s (5 bands, 109 irreducible k-points) to 15 s (6 bands, 776 irreducible k-points) on 4 vCPUs (AMD EPYC), summing to 34 s.", "Together these used 45 vCPU-minutes."]}}